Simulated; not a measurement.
{"title": "On amorphous ZrF₄, one Zr atom takes 2 CH₃ in exchange for the surface's halide", "sort": "ligand exchange", "process": "A model of a step in thermal atomic layer etching. Materials and reagents are varied systematically, so this pair needn't be a known or workable etch.", "surface": "amorphous ZrF₄. The reacting atom is one of the top Zr atoms, chosen for its low coordination. It starts with 6 F as neighbours, of which 1 F is terminal.", "notation": "Each energy is that of its equation's right side less the left, so it's negative where energy is released. What isn't in square brackets is a gas.", "series": [{"series": "On fluorides and fluorinated surfaces, a metal atom takes 2 CH₃ in exchange for the surface's halide", "what_changes": "the surface", "here": "amorphous ZrF₄"}, {"series": "On surfaces of ZrF₄, a metal atom takes 2 CH₃ in exchange for the surface's halide", "what_changes": "the face or the site", "here": "amorphous ZrF₄"}, {"series": "On amorphous ZrF₄, one Zr atom takes 2 of an anionic ligand in exchange for the surface's halide", "what_changes": "the ligand", "here": "CH₃"}, {"series": "On amorphous ZrF₄, one Zr atom takes one CH₃ after another", "what_changes": "their number", "here": 2}], "method": {"slab": "The slab is the lowest of 16 melts that were quenched within about 25 ps by the learned potential PET-MAD with D3(BJ). Both its sides were relaxed in r²SCAN+rVV10 before its lowest atoms were held. For this record DFT relaxed all but the 29 held atoms of the slab's 105 (Zr₂₁F₈₄), in a periodic cell of 11.80 by 11.80 Å at 90° (1.39 nm²) that is 32.5 Å high.", "dft": "Plane-wave PAW DFT in our DFT code, with a cutoff of 570 eV (around which the plane waves fade out), the Γ point alone, Gaussian smearing of 0.02 eV and a dipole correction. Each gas is one molecule in a box, at the same cutoff. Structures were converged on r²SCAN+rVV10's own forces, to 0.03 eV/Å unless a doubt says otherwise, by our optimiser, in which a learned potential only chooses the next point. Each energy is then a single point with a search for lower electronic states, magnetic ones included. The values in HSE06-D3(BJ), rev-vdW-DF2, RPBE and ωB97M-V are such single points on r²SCAN+rVV10's structures, and not those methods' own minima or saddles. RPBE has no dispersion term, so can put a state that dispersion binds, as it does a large adsorbed molecule, far too high.", "search": "Each changed surface was searched with the potential PET-MAD-S 1.6, learned from r²SCAN without spin, with D3(BJ) added, in 144 to 480 relaxations from random starts, short hot dynamics, ligands placed anew and hops of anions. Only forms in which every ligand is whole and bonded to the reacting atom, and no other metal atom has moved by over 1.6 Å, were counted. Those counts include a deeper search, from new starts and with more moves of anions, for the surface with 2 CH₃ on its Zr atom and 2 F fewer and the surface without its Zr atom and 4 F. More starts were then made from these states' forms and their relatives' (with other ligands, or more or fewer, on this slab or a like one), and most were first relaxed and ranked with a second learned potential. Such a start led DFT to the given form of [the surface with 1 CH₃ on its Zr atom and 1 F fewer]. This record's counts and times leave out that ranking, and the starts that weren't kept. Molecules' shapes and spins were searched with the learned potential OrbMol-v2. DFT relaxed the lowest one or few of each, and its own lowest is given. A lower form may exist."}, "known_errors": ["This sort missed our check against the temperatures at which chlorosilanes and TiCl₄ begin to etch fluoride powders, which tests only an order. Over 17 cases, the energy of an atom's whole removal from one flat face in r²SCAN+rVV10 put 28 of 38 like pairs (74%) in the measured order, where the mark was 75% and chance gives 50%. Those cases rest on seven slabs, and no other ligand or sort of surface was tested.", "Those repeats were made without any deeper search. On halides, slabs with 1.5 to 2.1 times the atoms changed 12 cases' energies by 0.076 eV on average (2.1% of their mean size), and by at most 0.22. VASP, on the same structures and where it found the same total moments, changed 26 cases' energies by 0.035 eV on average (1.3% of their mean size), and by at most 0.18. A finer k-mesh changed 24 cases' energies by 0.007 eV on average (0.2% of their mean size), and by at most 0.08.", "With two or more ligands on the atom, one search alone can miss a far lower form. ", "Molecules and crystals passed our check of the changes between like cases, against measured or tabulated enthalpies, which include the vibrations that these energies lack. r²SCAN+rVV10's mean errors, with their shares of the enthalpies' mean size, were 0.17 eV (5%) for 19 sublimations of halides, 0.10 eV (9%) for 13 gaseous dimers and adducts, 0.31 eV (33%) for 9 gas reactions that each exchange two to four F for Cl (half of it from InF₃ alone) and 0.33 eV (35%) for 4 reactions that form gaseous acetylacetonates. In the first two groups its values mostly lie above the enthalpies. On r²SCAN+rVV10's structures the four shares were 4, 8, 50 and 52% in HSE06-D3(BJ); 11, 10, 39 and 46% in rev-vdW-DF2; 43, 42, 41 and 53% in RPBE; 4, 5, 35 and 24% in ωB97M-V.", "Energies are electronic ones, extrapolated to no smearing, with no zero-point, thermal or entropy terms and no spin–orbit coupling. They hold for this slab and coverage, and the slab's size wasn't varied for this case.", "These are differences between minima. No barrier was calculated, nor any decomposition of the ligands, and each gas is the one written molecule, though some would condense or form larger ones."], "doubts": ["An amorphous surface has many unlike sites, and this is one site of one small model."], "values": [{"quantity": "energy to take up the last ligand from its acid", "definition": "[the surface with 1 CH₃ on its Zr atom and 1 F fewer] + CH₄ → [the surface with 2 CH₃ on its Zr atom and 2 F fewer] + HF", "eV": {"r²SCAN+rVV10": 2.49, "HSE06-D3(BJ)": 2.24, "rev-vdW-DF2": 2.36, "RPBE": 2.33, "ωB97M-V": 2.47}, "agreement": "The 4 methods with dispersion agree on the sign, and span 0.25 eV, or 10% of r²SCAN+rVV10's value. RPBE, without dispersion, has the same sign as r²SCAN+rVV10."}, {"quantity": "energy for the atom to leave with its ligands", "definition": "[the surface with 2 CH₃ on its Zr atom and 2 F fewer] → [the surface without its Zr atom and 4 F] + ZrF₂(CH₃)₂", "eV": {"r²SCAN+rVV10": 2.85, "HSE06-D3(BJ)": 2.76, "rev-vdW-DF2": 2.35, "ωB97M-V": 2.84}}, {"quantity": "energy for the atom to leave as its plain halide", "definition": "[the starting surface] → [the surface without its Zr atom and 4 F] + ZrF₄", "eV": {"r²SCAN+rVV10": 2.97, "HSE06-D3(BJ)": 2.73, "rev-vdW-DF2": 2.39, "ωB97M-V": 2.97}}, {"quantity": "energy of the whole removal from this site", "definition": "[the starting surface] + 2 CH₄ → [the surface without its Zr atom and 4 F] + ZrF₂(CH₃)₂ + 2 HF", "eV": {"r²SCAN+rVV10": 7.84, "HSE06-D3(BJ)": 7.35, "rev-vdW-DF2": 7.16, "ωB97M-V": 7.74}}, {"quantity": "energy to take up the last ligand from another reagent", "definition": "[the surface with 1 CH₃ on its Zr atom and 1 F fewer] + Al(CH₃)₃ → [the surface with 2 CH₃ on its Zr atom and 2 F fewer] + AlF(CH₃)₂", "eV": {"r²SCAN+rVV10": 0.32, "HSE06-D3(BJ)": 0.2, "rev-vdW-DF2": 0.25, "ωB97M-V": 0.35}}, {"quantity": "energy of the whole removal from this site by that reagent", "definition": "[the starting surface] + 2 Al(CH₃)₃ → [the surface without its Zr atom and 4 F] + ZrF₂(CH₃)₂ + 2 AlF(CH₃)₂", "eV": {"r²SCAN+rVV10": 3.5, "HSE06-D3(BJ)": 3.28, "rev-vdW-DF2": 2.96, "ωB97M-V": 3.51}}], "notes": ["In the search for the surface with 1 CH₃ on its Zr atom and 1 F fewer, the learned potential met a form 0.72 eV below the given one, in which a ligand broke up or bonded to another atom than a metal's, and which DFT didn't calculate. That potential is unreliable where electrons pass to such a metal: it put a hydride on ZrF₄ 2.2 eV lower with its H moved to an F, which in r²SCAN+rVV10 is 2.7 eV higher.", "In the search for the surface with 2 CH₃ on its Zr atom and 2 F fewer, the learned potential met a form 2.95 eV below its own lowest, in which a ligand broke up or bonded to another atom than a metal's, and which DFT didn't calculate. That potential is unreliable where electrons pass to such a metal: it put a hydride on ZrF₄ 2.2 eV lower with its H moved to an F, which in r²SCAN+rVV10 is 2.7 eV higher.", "With 2 CH₃, a form with a ligand on a neighbouring atom may lie lower."], "states": {"about": "All of these are r²SCAN+rVV10's, unless a key names another method. An atom's number is its place in the cell, and a bonded neighbour is any atom within about 1.3 times the sum of the covalent radii. A slab's gap and edges are those of the whole thin slab at its k-points, surface states and underside included, so they aren't the material's own. Where a molecule has no bound empty level, its LUMO is a state of its box. The dipole is the whole cell's, and is positive where its positive end is on top. Numbers differ from state to state. Positions are those of the reacting atom, its ligands and their bonded neighbours, or of the atoms around a vacancy, with the vacuum along +z.", "each": [{"state": "the starting surface", "formula": "Zr₂₁F₈₄", "bonded_neighbours_Å": {"Zr91": "F26 1.87, F61 2.02, F31 2.03, F56 2.04, F35 2.05, F71 2.12"}, "bonds_that_tie_it_to_the_surface_Å": {"Zr91": [2.02, 2.03, 2.04, 2.05, 2.12]}, "bader_charges_e": {"Zr91": 2.89}, "gap_eV": {"r²SCAN+rVV10": 5.57, "HSE06-D3(BJ)": 7.06}, "band_edges_from_the_vacuum_eV": {"r²SCAN+rVV10": {"highest_filled": -10.66, "lowest_empty": -5.09}, "HSE06-D3(BJ)": {"highest_filled": -11.84, "lowest_empty": -4.78}}, "dipole_e_Å": -0.31, "positions_Å": "F26 0.28 5.49 17.56; F31 -1.58 5.10 15.17; F35 2.39 5.20 15.39; F56 0.40 7.38 15.39; F61 0.55 3.36 15.47; F71 0.56 5.50 13.59; Zr91 0.37 5.36 15.69"}, {"state": "the surface with 1 CH₃ on its Zr atom and 1 F fewer", "formula": "Zr₂₁CH₃F₈₃", "other_starts_relaxed_by_dft_lie_higher_by_eV": [0.06, 0.06, 0.08, 0.09], "bonded_neighbours_Å": {"Zr90": "F60 2.02, F30 2.03, F34 2.05, F55 2.07, F70 2.18, C105 2.18"}, "bonds_that_tie_it_to_the_surface_Å": {"Zr90": [2.02, 2.03, 2.05, 2.07, 2.18]}, "ligands'_bonds_to_metal_atoms_Å": ["CH₃: C105–Zr90 2.18"], "rise_from_its_starting_place_Å": 0.02, "bader_charges_e": {"Zr90": 2.75, "C105": -0.57, "sum over the ligands": -0.48}, "gap_eV": {"r²SCAN+rVV10": 3.09, "HSE06-D3(BJ)": 4.13}, "dipole_e_Å": -0.02}, {"state": "the surface with 2 CH₃ on its Zr atom and 2 F fewer", "formula": "Zr₂₁C₂H₆F₈₂", "other_starts_relaxed_by_dft_lie_higher_by_eV": [0.0, 0.06], "bonded_neighbours_Å": {"Zr89": "F54 2.15, F59 2.16, F29 2.20, F69 2.26, F30 2.26, C104 2.21, C108 2.21"}, "bonds_that_tie_it_to_the_surface_Å": {"Zr89": [2.15, 2.16, 2.2, 2.26, 2.26]}, "ligands'_bonds_to_metal_atoms_Å": ["CH₃: C104–Zr89 2.21", "CH₃: C108–Zr89 2.21"], "rise_from_its_starting_place_Å": 0.16, "bader_charges_e": {"Zr89": 2.54, "C104": -0.46, "C108": -0.45, "sum over the ligands": -0.93}, "gap_eV": {"r²SCAN+rVV10": 1.91, "HSE06-D3(BJ)": 2.87}, "band_edges_from_the_vacuum_eV": {"r²SCAN+rVV10": {"highest_filled": -6.93, "lowest_empty": -5.02}, "HSE06-D3(BJ)": {"highest_filled": -7.59, "lowest_empty": -4.72}}, "dipole_e_Å": -0.23}, {"state": "CH₄", "formula": "CH₄", "bonded_neighbours_Å": {"H1": "C2 1.09"}, "bader_charges_e": {"H1": -0.01, "C2": 0.02}}, {"state": "HF", "formula": "HF", "bonded_neighbours_Å": {"H1": "F2 0.92"}, "bader_charges_e": {"H1": 0.72, "F2": -0.72}}, {"state": "the surface without its Zr atom and 4 F", "formula": "Zr₂₀F₈₀", "other_starts_relaxed_by_dft_lie_higher_by_eV": [0.04, 0.15, 0.18, 0.2], "bonded_neighbours_Å": {"F26": "Zr81 1.88", "F67": "Zr86 2.07, Zr82 2.27", "Zr81": "F26 1.88, F5 2.03, F22 2.06, F23 2.13, F55 2.13, F24 2.14, F15 2.39", "Zr82": "8 F at 1.87 to 2.27", "Zr86": "8 F at 2.04 to 2.71", "F34": "Zr90 1.88", "Zr100": "F20 1.88, F30 1.91, F47 2.07, F39 2.08, F45 2.10, F68 2.21", "Zr91": "F40 1.86, F33 2.06, F15 2.08, F19 2.12, F18 2.14, F1 2.26, F58 2.27"}, "gap_eV": {"r²SCAN+rVV10": 5.75, "HSE06-D3(BJ)": 7.24}, "dipole_e_Å": -0.05, "positions_Å": "F26 10.08 4.78 15.34; F34 16.35 15.96 15.55; F67 12.20 6.80 13.77; Zr81 9.21 3.91 13.92; Zr82 11.97 9.03 14.14; Zr86 11.76 6.28 11.81; Zr91 7.92 8.02 14.15; Zr100 13.15 12.91 14.83"}, {"state": "ZrF₂(CH₃)₂", "formula": "ZrC₂H₆F₂", "bonded_neighbours_Å": {"Zr1": "F3 1.91, F2 1.91, C4 2.21, C8 2.21"}, "bader_charges_e": {"Zr1": 2.47, "F2": -0.7, "F3": -0.7, "C4": -0.53, "C8": -0.53}, "homo_lumo_gap_eV": {"r²SCAN+rVV10": 4.85, "HSE06-D3(BJ)": 5.86}, "positions_Å": "Zr1 8.33 8.70 8.25; F2 7.22 9.67 7.05; F3 9.02 9.70 9.71; C4 10.02 7.83 7.11; H5 10.71 8.59 6.74; H6 10.60 7.15 7.75; H7 9.66 7.26 6.25; C8 7.19 6.97 9.04; H9 7.81 6.39 9.74; H10 6.28 7.27 9.57; H11 6.90 6.30 8.23"}, {"state": "ZrF₄", "formula": "ZrF₄", "bonded_neighbours_Å": {"Zr1": "F5 1.90, F3 1.90, F2 1.90, F4 1.90"}, "bader_charges_e": {"Zr1": 2.75, "F5": -0.69}}, {"state": "Al(CH₃)₃", "formula": "AlC₃H₉", "bonded_neighbours_Å": {"Al1": "C2 1.95, C10 1.95, C6 1.95"}, "bader_charges_e": {"Al1": 2.35, "C10": -0.75}}, {"state": "AlF(CH₃)₂", "formula": "AlC₂H₆F", "bonded_neighbours_Å": {"Al1": "F2 1.66, C3 1.94, C7 1.94"}, "bader_charges_e": {"Al1": 2.41, "F2": -0.89, "C7": -0.77}}]}, "run_times": ["r²SCAN+rVV10 relaxation in our DFT code, with the learned potential PET-MAD choosing the steps, 20 runs (100 to 111 atoms): 66 to 636 s each on 16 vCPUs (AMD EPYC, AMD EPYC 9755, Intel Xeon).", "r²SCAN+rVV10 single point in our DFT code, with a search for lower electronic states, 20 runs (100 to 111 atoms): 83 to 688 s each on 16 vCPUs (AMD EPYC, AMD EPYC 9755, Intel Xeon, Intel Xeon 6975P-C).", "search for low forms with the learned potential PET-MAD and D3(BJ), 8 runs (100 to 111 atoms): 1,043 to 4,433 s each on 16 vCPUs (AMD EPYC, Intel Xeon).", "rev-vdW-DF2 single point in our DFT code, with a search for lower electronic states, 5 runs (100 to 111 atoms): 72 to 153 s each on 16 vCPUs (AMD EPYC, AMD EPYC 9755, Intel Xeon).", "RPBE single point in our DFT code, with a search for lower electronic states, 5 runs (100 to 111 atoms): 38 to 93 s each on 16 vCPUs (AMD EPYC, AMD EPYC 9755, Intel Xeon).", "HSE06-D3(BJ) single point in our DFT code, with a search for lower electronic states, 5 runs (100 to 111 atoms): 17 to 28 s each on one H100.", "ωB97M-V single point in our DFT code, with a search for lower electronic states, 5 runs (100 to 111 atoms): 43 to 83 s each on one H100.", "search for a molecule's low forms with the learned potential OrbMol-v2, 6 runs (2 to 13 atoms): 12 to 21 s each on 8 vCPUs (AMD EPYC, Intel Xeon).", "r²SCAN+rVV10 relaxation of a molecule in our DFT code, with the learned potential OrbMol-v2 choosing the steps, 6 runs (2 to 13 atoms): 12 to 46 s each on 16 vCPUs (AMD EPYC).", "r²SCAN+rVV10 single point of a molecule in our DFT code, with a search for lower electronic states, 6 runs (2 to 13 atoms): 32 to 101 s each on 8 vCPUs (AMD EPYC).", "rev-vdW-DF2 single point of a molecule in our DFT code, with a search for lower electronic states, 6 runs (2 to 13 atoms): 18 to 47 s each on 8 vCPUs (AMD EPYC).", "RPBE single point of a molecule in our DFT code, with a search for lower electronic states, 6 runs (2 to 13 atoms): 9 to 28 s each on 8 vCPUs (AMD EPYC).", "HSE06-D3(BJ) single point of a molecule in our DFT code, with a search for lower electronic states, 4 runs (2 to 13 atoms): 19 to 41 s each on 8 vCPUs (AMD EPYC).", "ωB97M-V single point of a molecule in our DFT code, with a search for lower electronic states, 2 runs (2 to 5 atoms): 66 to 72 s each on 8 vCPUs (AMD EPYC).", "HSE06-D3(BJ) single point of a molecule in our DFT code, with a search for lower electronic states, 2 runs (5 to 11 atoms): 12 to 14 s each on one H200.", "ωB97M-V single point of a molecule in our DFT code, with a search for lower electronic states (11 atoms): 16 s on one H100.", "ωB97M-V single point of a molecule in our DFT code, with a search for lower electronic states, 3 runs (5 to 13 atoms): 14 to 19 s each on one H200.", "a run of our DFT code that needed more memory, 2 runs (10 to 13 atoms): 31 to 49 s each on 8 vCPUs (AMD EPYC)."]}